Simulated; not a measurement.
{"formula": "La5Te6", "space_group": "C2/m", "property": "electric field gradients and quadrupole couplings", "method": {"name": "r²SCAN+rVV10", "program": "dft", "known_error": "In our tests on 74 crystals, 83 quadrupole couplings of various elements lay typically 10% from the measured ones, and within 25% four times in five, though small ones can be far off."}, "notes": ["The gradients are for atoms at rest. Vzz is the tensor's principal value of largest size. A coupling is the size of eQVzz/h, for the isotope's tabulated quadrupole moment Q (Stone, IAEA, INDC(NDS)-0833, 2021). A site's number counts its element's sites in the structure's order.", "Spin–orbit coupling is left out, which can move the gradients at and beside Te. In our tests it moved some heavy elements' by next to nothing, and Bi's in Bi₂Se₃ by over half."], "caution": "Some of these results are doubtful; see the notes after them.", "values": {"sites": {"La1": {"Vzz_1e21_V_per_m2": -1.1, "asymmetry": 0.97, "isotope": "139La", "quadrupole_coupling_size_MHz": 5.48, "highest_NQR_line_MHz": 1.06}, "La2": {"Vzz_1e21_V_per_m2": 1.04, "asymmetry": 0.06, "Vzz_axis": "at 15° to its shortest bond (to Te)", "isotope": "139La", "quadrupole_coupling_size_MHz": 5.17, "highest_NQR_line_MHz": 1.11}, "La3": {"Vzz_1e21_V_per_m2": 0.74, "asymmetry": 0.58, "Vzz_axis": "along c", "isotope": "139La", "quadrupole_coupling_size_MHz": 3.69, "highest_NQR_line_MHz": 0.764}, "Te1": {"Vzz_1e21_V_per_m2": -0.3, "asymmetry": 0.42}, "Te2": {"Vzz_1e21_V_per_m2": -1.04, "asymmetry": 0.16}}}, "structure": {"cell": {"a": 7.877, "b": 13.641, "c": 7.872, "beta": 109.6}, "sites": [["La", "2a", 0, 0, 0], ["La", "4g", 0, 0.3332, 0], ["La", "4h", 0, 0.1656, 0.5], ["Te", "4i", 0.2563, 0, 0.7444], ["Te", "8j", 0.2443, 0.337, 0.7448]], "relaxed_in": "r²SCAN+rVV10", "starting_structure": "a calculated one from the Alexandria database"}, "ground_state": {"method": "r²SCAN+rVV10", "program": "dft", "energy_above_hull_meV_per_atom": 13, "magnetic_order": "none"}, "notes_on_the_results": {"notes": ["At La3, a coarser mesh of k-points changes the gradient by 5%.", "At Te1 and Te2, a coarser mesh of k-points may change the gradient by up to a quarter, or by 0.04 × 10²¹ V/m² where it is small.", "Where the asymmetry is near 1, Vzz's sign and axis say little."]}, "run_times": {"this_property": ["r²SCAN+rVV10 single point with electric field gradients, 2 runs (11 atoms): 22 s (294 k-points) and 32 s (8×8×8 k-mesh) on 16 vCPUs (AMD EPYC)."]}}